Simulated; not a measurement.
{"formula": "KCr3Se3", "space_group": "P6_3/m", "property": "effective masses", "method": {"name": "r²SCAN without spin–orbit coupling or phonons, as the bare bands' conductivity masses, averaged over each edge's carriers at 300 K", "program": "The DFT code and BoltzTraP2 26.3.1", "known_error": "We have no test on magnets or on bands as narrow as its holes', whose masses depend strongly on the functional, and whose real carriers often hop as small polarons."}, "notes": ["A carrier's mass is the harmonic mean over directions.", "The distance to the next band is the least at one k-point, among the states within 0.1 eV of the edge.", "The moments are held in their order, which a real crystal may have lost at 300 K. Another order, even of nearly the same energy, can halve or double a heavy mass.", "The remaining notes are on the crystal's structure and ground state.", "r²SCAN can choose the wrong magnetic order, or give one to a crystal that really has none.", "r²SCAN puts the magnetic metals Cr, Fe and Co too low in energy beside many of their compounds, so this crystal's energy above the hull may be too high."], "caution": "Some of these results are doubtful; see the notes after them.", "values": {"electron_mass_mₑ": 1.1, "electron_masses_by_direction_mₑ": {"in the ab plane": 6.2, "along c": 0.42}, "electron_density_of_states_mass_mₑ": 3.2, "effective_density_of_conduction_states_at_300_K_per_cm3": 1.5e+20, "conduction_bottom_at": "M", "distance_to_the_next_conduction_band_of_its_spin_eV": 0.03, "hole_mass_mₑ": 5.9, "hole_masses_by_direction_mₑ": {"in the ab plane": 32, "along c": 2.2}, "hole_density_of_states_mass_mₑ": 9.2, "effective_density_of_valence_states_at_300_K_per_cm3": 7e+20, "valence_top_at": "M", "distance_to_the_next_valence_band_of_its_spin_eV": 0.02}, "structure": {"cell": {"a": 9.083, "c": 4.52}, "sites": [["K", "2c", "1/3", "2/3", 0.25], ["Cr", "6h", 0.0365, 0.2063, 0.25], ["Se", "6h", 0.3487, 0.2866, 0.25]], "relaxed_in": "r²SCAN", "starting_structure": "a guess, made by putting other elements into another crystal's structure, and relaxing or resizing it with learned potentials"}, "ground_state": {"method": "r²SCAN", "program": "dft", "energy_above_hull_meV_per_atom": 8, "magnetic_order": "antiferromagnetic"}, "notes_on_the_results": {"notes": ["The gap of these bands, 0.88 eV, is well under HSE06's, 1.65, but HSE06 can overstate the gaps of such compounds, so either may be the nearer.", "The remaining notes are on the crystal's structure and ground state.", "Without a U, the gap in r²SCAN of a compound with moments on an open d shell can be several times too narrow."]}, "run_times": {"this_property": ["r²SCAN single point with band energies, 5 runs (14 atoms, 128 k-points, spin-polarised): from 18 s (bands at 25 k-points) to 2.4 min (bands at 230 k-points) on 16 vCPUs, summing to 6.8 min.", "BoltzTraP2, band interpolation and Boltzmann transport (14 atoms, 16 bands, 348 irreducible k-points): 7 s on 4 vCPUs (AMD EPYC).", "Together these used 1.8 vCPU-hours."]}}